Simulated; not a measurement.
{"property": "segregation of a dopant, solute or vacancy to a planar fault", "host": "Al", "host_structure": "fcc", "fault": "coherent twin boundary on (1 1 1)", "guest": "Ag on a site of Al", "series": ["Guests on sites of Al at the coherent twin boundary on (1 1 1) in fcc Al"], "definition": "A segregation energy is that of the cell with the guest at a site, less that with it at the reference, 9.2 Å from the fault's middle. A negative one means that the fault binds the guest.", "method": "r²SCAN in VASP 6.6.1, with plane waves and PAW, in a fixed periodic cell of 192 sites, in which the faults lie 18 Å apart and the guest 9.8 Å from its images. The learned potential PET-MAD, which knows no charge, relaxed 15 starts, with the guest or its neighbours pushed off each site. r²SCAN relaxed every atom, from each ideal site, with no shake to break a start's symmetry. It took the PAW files Al and Ag, and our own optimiser moved the atoms. Any Bader charges are critic2's, on VASP's grid, and any moments are within the PAW spheres. The plane waves had a cutoff of 350 eV, with Gaussian smearing of 0.2 eV, and energies are taken to zero width. It was relaxed on 4×4×1 k-points, and its energy is on 10×10×2. Each final structure was run with and without spin, on the coarser mesh, and the lower state kept. PBEsol and RPBE repeated the main sites as single points on r²SCAN's structures, at 350 and 350 eV. The structures were scaled by 1.007 for PBEsol and 1.018 for RPBE, which brings the pure host to that functional's own volume. There is no spin–orbit coupling, and no vibration or temperature. Neighbours are listed out to 3.44 Å, or to 1.22 times the nearest one's distance if that is more. The clean fault's and the perfect crystal's values are from smaller cells, with their own meshes and cutoffs.", "known_errors": "No segregation energy has been checked directly. The changes that they imply in an intrinsic fault's energy missed their check against four measured alloys of Cu and Ag, with 5 to 10% of solute: all fell, as measured, but the median error was 75% (8 mJ/m²), and the three of Cu fell too far. Wider or longer cells, or denser k-meshes, moved the energies of ten substitutional solutes in nonmagnetic elemental metals by 0.005 eV (5%) on average, and at most by 0.02. Larger cells weren't tried in compounds. A search with three times the starts and no symmetry changed one of 13 cases drawn at random, none of them an interstitial, by over 0.01 eV. That was Ni in TiN, by 0.06, which can leave its site in several directions. A metal's expansion is an estimate, corrected by the finer mesh's stress and a guessed stiffness, and can differ by 0.05 Å from its relaxed structure's. Any checks and tests that are quoted were made in another program, our DFT code, on like cells. On six nonmagnetic solutes in metals, the two programs' segregation energies differed on average by 0.005 eV (6%) in r²SCAN, and 0.006 (9%) in PBEsol and RPBE.", "segregation_energy_on_the_site_nearest_the_fault's_middle_eV": {"r2SCAN": -0.006, "PBEsol": 0.0, "RPBE": -0.003}, "agreement": "Every method is within 0.01 of zero.", "lowest_site_near_the_fault": {"height_ang": -4.62, "segregation_energy_eV": {"r2SCAN": -0.011, "PBEsol": -0.013, "RPBE": -0.012}}, "sites": [{"height_ang": 0.0, "segregation_energy_eV": {"r2SCAN": -0.006, "PBEsol": 0.0, "RPBE": -0.003}, "r2SCAN": {"without_the_guest": {"stacking": "hexagonal", "neighbours_ang": "6 Al at 2.821, 6 Al at 2.838"}, "neighbours_ang": "6 Al at 2.831, 6 Al at 2.846", "move_off_the_site_ang": 0.0, "bader_charge_e": -1.2, "segregation_on_the_coarser_mesh_eV": -0.043}}, {"height_ang": -2.32, "segregation_energy_eV": {"r2SCAN": 0.04, "PBEsol": 0.035, "RPBE": 0.026}, "r2SCAN": {"without_the_guest": {"stacking": "cubic", "neighbours_ang": "9 Al at 2.820, 3 Al at 2.838"}, "neighbours_ang": "3 Al at 2.807, 6 Al at 2.824, 3 Al at 2.882", "move_off_the_site_ang": 0.04, "bader_charge_e": -1.2, "segregation_on_the_coarser_mesh_eV": -0.009}}, {"height_ang": -4.62, "segregation_energy_eV": {"r2SCAN": -0.011, "PBEsol": -0.013, "RPBE": -0.012}, "r2SCAN": {"without_the_guest": {"stacking": "cubic", "neighbours_ang": "9 Al at 2.820, 3 Al at 2.824"}, "neighbours_ang": "6 Al at 2.827, 6 Al at 2.834", "move_off_the_site_ang": 0.0, "bader_charge_e": -1.3, "segregation_on_the_coarser_mesh_eV": -0.049}}, {"height_ang": -6.93, "segregation_energy_eV": {"r2SCAN": -0.002}, "r2SCAN": {"without_the_guest": {"stacking": "cubic", "neighbours_ang": "12 Al at 2.822"}, "neighbours_ang": "6 Al at 2.828, 6 Al at 2.835", "move_off_the_site_ang": 0.0, "bader_charge_e": -1.2, "segregation_on_the_coarser_mesh_eV": -0.025}}, {"height_ang": -9.24, "role": "the reference", "stands_at_eV": 0.0, "r2SCAN": {"without_the_guest": {"stacking": "cubic", "neighbours_ang": "12 Al at 2.821"}, "neighbours_ang": "6 Al at 2.828, 6 Al at 2.833", "move_off_the_site_ang": 0.0, "bader_charge_e": -1.2}}], "change_in_the_fault's_energy_for_each_percent_of_those_sites_mJ_per_m2": {"about": "It's an estimate for dilute guests spread at random, with no segregation. One part sums the energies on the 5 atomic planes of Al nearest the fault, and is uncertain by about 0.6, from the reference alone. The other is from the clean fault's energies in our DFT code under biaxial strains of ±2%, as each per cent changes the lattice by +0.037%, taken as alike along all axes.", "r2SCAN": 1.2, "its_parts": {"from_the_sites": 1.2, "from_the_lattice": 0.0}}, "relaxation_volume_at_the_reference_from_the_cell's_pressure_r2SCAN_ang3": 1.8, "clean_fault_r2SCAN": {"energy_mJ_per_m2": 64.7, "expansion_along_the_normal_ang": 0.02, "volume_for_each_site_ang3": 15.91}, "perfect_crystal_r2SCAN": {"space_group": "Fm-3m (225)", "unstrained_cell_to_which_the_indices_refer": {"a_ang": 3.989, "b_ang": 3.989, "c_ang": 3.989, "alpha": 90.0, "beta": 90.0, "gamma": 90.0}, "bulk_modulus_at_fixed_shape_and_sites_GPa": 93}, "structures_r2SCAN": {"about": "The atoms are those nearest the guest, in Å from it, with z along the fault's normal.", "cell_ang": [[8.462, -4.885, 0.0], [0.0, 9.771, 0.0], [0.0, 0.0, 36.941]], "at_a_height_of_0.0_ang": ["Ag 0.000 0.000 0.000", "Al 1.415 2.452 0.000", "Al 2.831 -0.001 0.000", "Al -1.416 -2.451 0.000", "Al 1.416 -2.451 0.000", "Al -2.831 -0.001 0.000", "Al -1.415 2.452 0.000", "Al -1.413 0.816 -2.331", "Al -1.413 0.816 2.331", "Al 0.000 -1.632 -2.331", "Al 0.000 -1.632 2.331", "Al 1.413 0.816 -2.331", "Al 1.413 0.816 2.331", "Al -2.822 -1.629 -2.323", "Al -2.822 -1.629 2.323", "Al 2.822 -1.629 -2.323", "Al 2.822 -1.629 2.323", "Al 0.000 3.259 -2.323", "Al 0.000 3.259 2.323", "Al 4.230 2.442 0.000", "Al 0.000 -4.885 0.000", "Al -4.230 2.442 0.000", "Al 4.227 0.814 -2.320", "Al 4.227 0.814 2.320", "Al -2.819 3.254 -2.320", "Al -2.819 3.254 2.320", "Al -1.408 -4.068 -2.320", "Al -1.408 -4.068 2.320", "Al 1.408 -4.068 -2.320", "Al 1.408 -4.068 2.320"], "at_the_reference": ["Ag 0.000 0.000 0.000", "Al 1.414 2.449 0.000", "Al 2.828 0.000 0.000", "Al -1.414 -2.449 0.000", "Al 1.414 -2.449 0.000", "Al -2.828 0.000 0.000", "Al -1.414 2.449 0.000", "Al 1.414 0.816 -2.315", "Al -1.414 -0.816 2.315", "Al 1.414 -0.816 2.315", "Al 0.000 -1.633 -2.315", "Al 0.000 1.633 2.315", "Al -1.414 0.816 -2.315", "Al 2.825 1.631 2.309", "Al -2.825 -1.631 -2.309", "Al 0.000 -3.262 2.309", "Al 2.825 -1.631 -2.309", "Al -2.825 1.631 2.309", "Al 0.000 3.262 -2.309", "Al -4.228 -0.814 2.305", "Al 2.819 3.254 -2.305", "Al -2.819 -3.254 2.305", "Al 4.228 0.814 -2.305", "Al -1.409 -4.069 -2.305", "Al 2.819 -3.254 2.305", "Al 1.409 -4.069 -2.305", "Al 4.228 -0.814 2.305", "Al -4.228 0.814 -2.305", "Al -1.409 4.069 2.305", "Al -2.819 3.254 -2.305"]}, "run_times": ["r²SCAN relaxation of the perfect crystal, in VASP (1 atoms): 258 s on 16 vCPUs (AMD EPYC).", "r²SCAN relaxation of a fault, with single points of it and of the perfect crystal, in VASP (16 atoms): 1,008 s on 32 vCPUs (AMD EPYC).", "a search of a guest's sites and forms on the learned potential PET-MAD (192 atoms): 75 s on 16 vCPUs (AMD EPYC).", "r²SCAN runs of the wide cell without a guest, in VASP, 2 runs (192 atoms): 2,603 to 6,340 s each on 32 vCPUs (AMD EPYC).", "r²SCAN relaxation and single point of a guest at one site, in VASP, 5 runs (192 atoms): 3,849 to 9,905 s each on 32 vCPUs (AMD EPYC, Intel Xeon).", "PBEsol search for the perfect crystal's volume, in VASP (1 atoms): 50 s on 16 vCPUs (AMD EPYC).", "PBEsol single points on r²SCAN's structures, in VASP, 4 runs (192 atoms): 3,009 to 4,629 s each on 32 vCPUs (AMD EPYC).", "RPBE search for the perfect crystal's volume, in VASP (1 atoms): 55 s on 16 vCPUs (AMD EPYC).", "RPBE single points on r²SCAN's structures, in VASP, 4 runs (192 atoms): 2,090 to 3,547 s each on 32 vCPUs (AMD EPYC)."]}